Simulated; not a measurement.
{"formula": "Na2Hf(BO3)2", "space_group": "R-3", "property": "spin–orbit splittings at the band edges", "method": {"name": "r²SCAN with spin–orbit coupling", "program": "dft", "known_error": "In our tests on 11 semiconductors with no atom heavier than tellurium, r²SCAN's split-off energies were typically 5% under the measured ones (in Carrier and Wei, arXiv:cond-mat/0403409), while its gaps are usually too narrow, and its spin splittings have had only one test against measurement (Sakano et al., arXiv:1205.3005)."}, "notes": ["The bands, and so the gap, were made self-consistent with spin–orbit coupling, with no atom moved.", "The crystal has an inversion, which with time reversal keeps every level twofold, so no band's spins are split.", "Coordinates of k are in the reciprocal axes of the conventional cell.", "The remaining notes are on the crystal's structure and ground state.", "The gap in r²SCAN is typically 20 to 30% too narrow, by our tests."], "structure": {"cell": {"a": 5.061, "c": 16.519}, "sites": [["Na", "6c", 0, 0, 0.1983], ["Hf", "3a", 0, 0, 0], ["B", "6c", 0, 0, 0.409], ["O", "18f", 0.0318, 0.4398, 0.2568]], "relaxed_in": "r²SCAN", "starting_structure": "a guess, made by putting other elements into another crystal's structure, and relaxing or resizing it with learned potentials"}, "values": {"r²SCAN_gap_without_the_coupling_eV": 5.49, "r²SCAN_gap_with_the_coupling_eV": 5.48, "valence_top_at": "zone-boundary point k = (0.5, 0, 0.5)", "conduction_bottom_at": "Γ", "valence_spin_splitting_meV": 0, "valence_spin_splitting_coefficient_α_eV_Å": 0, "conduction_spin_splitting_meV": 0, "conduction_spin_splitting_coefficient_α_eV_Å": 0}, "ground_state": {"method": "r²SCAN", "program": "dft", "energy_above_hull_meV_per_atom": 0, "magnetic_order": "none"}, "notes_on_the_results": {"notes": ["Without the coupling, neither edge is a threefold level that lies clear of the other bands, so no split-off energy is given."]}, "run_times": {"this_property": ["r²SCAN+SOC single point with band energies (11 atoms, 81 k-points, with a search for the band edges over many further k-points): 7 s on 16 vCPUs (AMD EPYC)."]}}